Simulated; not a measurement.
{"formula": "CsO3", "space_group": "P2_1/c", "property": "Bader charges", "method": {"name": "r²SCAN, with Bader's analysis of the density", "program": "our DFT code", "known_error": "In our tests on over 100 crystals, our DFT code's and VASP's mean charges of an element differed by 0.01 e in the median, and by about 0.3 e at most, in perchlorates, where our DFT code's match a calculation with all the electrons."}, "notes": ["Sites are numbered by element in the order of the structure's list, and are given only where an element's atoms differ by 0.05 e or more.", "A Bader charge is not an oxidation state: in a salt it's usually smaller, and in an alloy it also counts how the atoms share the space.", "Our own script averages the atoms' charges, and gives any maximum of the density on a bond between two like atoms of a non-metal or metalloid to those atoms.", "The remaining notes are on the crystal's structure and ground state.", "r²SCAN can choose the wrong magnetic order, or give one to a crystal that really has none."], "caution": "The crystal's structure or ground state is in some doubt; see the notes after the results.", "structure": {"cell": {"a": 6.687, "b": 6.301, "c": 9.037, "beta": 120.76}, "sites": [["Cs", "4e", 0.2394, 0.2422, 0.087], ["O", "4e", 0.0884, 0.5711, 0.7892], ["O", "4e", 0.258, 0.7158, 0.8713], ["O", "4e", 0.3198, 0.7458, 0.0372]], "relaxed_in": "r²SCAN", "starting_structure": "a calculated one from the Materials Project"}, "values": {"mean_charges_e": {"Cs": 0.9, "O": -0.3}, "charges_of_unlike_sites_e": {"O1": -0.45, "O2": 0.01, "O3": -0.47}, "mean_basin_volumes_Å3": {"Cs": 36.1, "O": 15.1}}, "ground_state": {"method": "r²SCAN", "program": "our DFT code", "energy_above_hull_meV_per_atom": 52, "magnetic_order": "antiferromagnetic", "kind_of_order_is_decided_in_this_method": false}, "notes_on_the_results": {"notes": ["The remaining notes are on the crystal's structure and ground state.", "The magnetic order is undecided, since the lowest states are too close to rank with confidence.", "The gap depends on the order: in r²SCAN and on the same k-points, another state, with a net moment of 0.5 μB per formula unit, has a gap that is 0.08 eV narrower.", "Where a spin is spread over several atoms, as here, the gap in r²SCAN was typically about half of HSE06's in our tests."]}, "run_times": {"this_property": ["Our DFT code, r²SCAN single point with Bader charges (16 atoms, 120 k-points, spin-polarised): 39 s on 16 vCPUs (AMD EPYC)."]}}